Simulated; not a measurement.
{"formula": "ZrNbW4", "space_group": "F-43m", "property": "plasma frequency and Fermi velocity", "method": {"name": "r²SCAN", "program": "The DFT code and BoltzTraP2 26.3.1", "known_error": "In our tests on 28 metals, its plasma frequencies missed the measured ones by 13% in the median and were mostly too high, most of all in the magnets Fe and FeSn, at 1.7 and 2.6 times the measured."}, "notes": ["BoltzTraP2 interpolated the bands from 72 irreducible k-points. The sums over the Fermi surface are at 300 K, without spin–orbit coupling. The plasma frequency is Drude's, unscreened. All electrons are taken to have one mean free path λ, which isn't calculated. Correlations that make electrons heavier are left out."], "structure": {"cell": {"a": 7.551}, "sites": [["Zr", "4a", 0, 0, 0], ["Nb", "4c", 0.25, 0.25, 0.25], ["W", "16e", 0.6249, 0.6249, 0.6249]], "relaxed_in": "r²SCAN", "starting_structure": "a calculated one from the Alexandria database"}, "values": {"plasma_frequency_eV": 4.9, "rms_fermi_velocity_1e5_m_per_s": 6.13, "resistivity_times_mean_free_path_1e-16_ohm_m2": 13.1}, "ground_state": {"method": "r²SCAN", "program": "dft", "energy_above_hull_meV_per_atom": 69, "magnetic_order": "none"}, "notes_on_the_results": {"notes": ["On their own k-mesh, these sums have 0.44 states per eV and atom at the Fermi level."]}, "run_times": {"this_property": ["r²SCAN single point with band energies, 3 runs (6 atoms, 432 k-points): from 9 s (bands at 35 k-points) to 35 s (bands at 320 k-points) on 4 vCPUs (AMD EPYC), summing to 57 s.", "BoltzTraP2, band interpolation and Boltzmann transport, 2 runs (6 atoms, 3 bands): 7 s (35 irreducible k-points) and 7 s (72 irreducible k-points) on 4 vCPUs (AMD EPYC).", "Together these used 4.7 vCPU-minutes."]}}